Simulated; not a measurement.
{"formula": "Mn3Pt", "space_group": "P-4m2", "property": "magnetocrystalline anisotropy and orbital moments", "method": {"name": "r²SCAN with spin–orbit coupling, in the projected form, by second variation, summed by tetrahedra, without the spins' canting", "program": "dft", "known_error": "On 20 ferromagnetic metals in our tests, given their measured structures and orders, it had the measured easy direction for 16 and the anisotropy constant within a factor of two for 10, but another order can reverse its sign. r²SCAN has no unique form for spins that can tilt. On 60 random magnets with small cells, in the DFT code but with smearing, older PAW data and coarser k-meshes, the spin–orbit part in its multicollinear form, which we trust less, differed from the projected form's by a median of 21%, and had the other sign for 6."}, "notes": ["With so heavy an element, second variation can be a third off a self-consistent result.", "The remaining notes are on the crystal's structure and ground state.", "r²SCAN can give a metal moments that are too large, or that the real one lacks, and can choose the wrong order.", "r²SCAN's large moments on Mn made several metals' volumes over 5% too large in our tests."], "caution": "The crystal's structure or ground state is in some doubt; see the notes after the results.", "structure": {"cell": {"a": 3.807, "c": 4.023}, "sites": [["Mn", "1a", 0, 0, 0], ["Mn", "2g", 0, 0.5, 0.4818], ["Pt", "1b", 0.5, 0.5, 0]], "relaxed_in": "r²SCAN", "starting_structure": "a measured one from the Crystallography Open Database"}, "values": {"anisotropy_constant_MJ_per_m3": -1.06, "anisotropy_energy_meV_per_magnetic_atom": -0.13, "easy_plane_at_right_angles_to": "c", "direction_is_clear_of_the_k_point_error": true, "orbital_moments_μB": {"spins along c": {"Mn2": 0.017, "Mn1": 0.008, "Pt": 0.015}, "spins along a": {"Mn2": 0.022, "Mn1": 0.014, "Pt": 0.026}}}, "ground_state": {"method": "r²SCAN", "program": "dft", "energy_above_hull_meV_per_atom": null, "magnetic_order": "antiferromagnetic"}, "notes_on_the_results": {"notes": ["In the calculated order, spins are opposed in all of the Mn2–Mn2 pairs at 2.70 Å and in all of the Mn1–Mn2 pairs at 2.72 Å. An element's sites are numbered as they come in the structure. The real crystal's pattern can be another.", "Spin–orbit coupling is added to the collinear state by second variation. In r²SCAN the spin moments within atomic spheres are Mn2 ±3.85, Mn1 ±3.86, Pt ±0.10 μB.", "The spins lie in the plane at right angles to c. Along c they cost 0.129 meV per magnetic atom more, so K = −1.06 MJ/m³, to within about 0.07 from the k-points and how they are summed.", "In meV per magnetic atom, the energy along a less that along c is made of −0.141 from spin–orbit coupling in second variation with smearing, −0.007 from removing the smearing and +0.019 from the dipolar fields between the atoms (without a sample's shape). Half the change in each element's spin–orbit energy is Mn −0.029, Pt −0.083. That splits what two elements cause together equally between them, and would add up to the first part if second order were exact.", "Orbital moments are means over a site's atoms, projected on orthogonalised (Löwdin) atomic orbitals, in second variation, and positive where parallel to the atom's spin.", "The dipolar part is summed over the spin density of the run without spin–orbit coupling. It leaves out each atom's field on itself, taking an atom to be all the points that lie nearest to it. With touching spheres as the atoms, it would be +0.020 meV per magnetic atom, in place of +0.019.", "In its projected form, r²SCAN sees the spin density only along the direction that is being tested, so a tilt of the spins away from that direction has no exchange field. Symmetry lets the spins cant when they lie along some of these directions. The projected form leaves out the energy of that canting, which can exceed the whole anisotropy, and reverse its sign.", "The finest k-mesh has 11,664 points. The directions' energies are summed on it by tetrahedra, which have no smearing but converge more slowly with the k-mesh. The density, the spin and orbital moments and the elements' shares have a Gaussian smearing of 0.1 eV. The PAW data and the cutoff, of 627 eV, are the defaults of the DFT code.", "The anisotropy is for 0 K, and includes the dipolar energy. We haven't tested the orbital moments against measurements. The anisotropy belongs to the distorted crystal, and can be quite different in space group Pm-3m, with which the relaxation began.", "The remaining notes are on the crystal's structure and ground state.", "The crystal's relaxation began in space group Pm-3m with 4 atoms in the primitive cell, and didn't keep that symmetry.", "Learned potentials relaxed some other structures of this formula and put them higher, and DFT didn't calculate them, so one may still be lower.", "The energy above the hull isn't given."]}, "run_times": {"this_property": ["r²SCAN single point (8 atoms, 432 k-points, spin-polarised): 21 s on 4 vCPUs (Intel Xeon).", "NumPy and SciPy, dipolar sum over the spin density: 4 s on 4 vCPUs (Intel Xeon).", "r²SCAN single point with force-theorem magnetic anisotropy, continued from the converged state, 2 runs (8 atoms, 432 k-points, spin-polarised): 8.7 min (3,456-point k-mesh for the non-self-consistent bands) and 12 min (11,664-point k-mesh for the non-self-consistent bands) on 4 vCPUs (Intel Xeon).", "Together these used 82 vCPU-minutes."]}}